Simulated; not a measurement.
{"step": "Ge–H → H in one of that atom's back bonds, in a cell of charge −1", "site": "a dangling bond on Ge, backed by two Ge and one O", "place": "0.9 Å into the Ge from interface 1, Ge(001) under GeO₂", "stack": "GeO₂ on Ge(001)", "series": ["H that leaves one passivated site, to end in a back bond (at H99, a dangling bond on Ge, backed by two Ge and one O) in a stack of GeO₂ on Ge(001), by the charge", "the step X–H → H in one of that atom's back bonds, in a cell of charge −1 (X is the site's own atom), at the dangling bonds in a stack of GeO₂ on Ge(001)"], "model": "The clean cell has 193 atoms and is 11.4 × 11.4 Å in the plane. It repeats 18 Å of Ge and 11 Å of amorphous GeO₂, with no vacuum. In the plane the Ge has r²SCAN's lattice constant (a = 5.677 Å). The film is one small, fully bonded network of about 3.6 g/cm³, which stands in for the glass. The channel's atoms with one, two and three bonds to O number 4, 4 and 0 at interface 1, and 1, 4 and 3 at interface 2. The cell is one of 48 networks that were annealed by switching bonds under a model of springs, with six H atoms on chosen sorts of site. The learned potential PET-MAD relaxed the lowest, and r²SCAN chose among eight for a low energy, a clean gap, a small field in the channel and a usual density. The cell was aged until 47 anneals and pushes with PET-MAD proposed nothing that r²SCAN put 0.01 eV lower. r²SCAN then relaxed its atoms and its period. A real interface has many local structures, and this is only one.", "method": "Plane-wave PAW DFT in our DFT code, with waves that fade out about a cutoff of 510 eV and end at 561, the one k-point (¼, ¼, ¼) and 0.01 eV of Gaussian smearing. A model of springs sketched routes for this step, with its possible partners and the sides from which they meet. A learned potential followed those, and proposed 2 routes. The meta-GGA r²SCAN took a single point at each one's top, and relaxed the ends of each, with all atoms free in a fixed lattice. It ran a climbing-image nudged elastic band of five inner images on 2 of them, and the one with about the lowest top is given, with a preference for the named bonds and for low ends. The values in the screened hybrid HSE06 and the double range-separated hybrid HISS are single points on r²SCAN's structures. A charge's periodic images are removed by this study's own solution of Komsa and Pasquarello's model for layered dielectrics. A band edge is the bulk's in the same functional, lined up by the potential in its layer. Every functional's start, top and end were solved with a search for lower electronic states. This is one step at one site of one model, and another mechanism can be lower. The energies have no vibrations, tunnelling or temperature.", "known_errors": "Against 10 measured activation energies of H₂'s reaction with dangling bonds and of the H's loss, with zero-point terms, HSE06 was 0.35 eV off on average (16% of their size). That missed our marks, but beat predicting no change between like cases. The others' mean misses were: HISS 0.36 eV (17%), r²SCAN 0.39 eV (18%). At the Si and Ge of a channel, its barriers counted from H₂ in the gas were on average 0.33 eV too low (21%), and its energies to free an H atom 0.48 eV too high (18%). Some of the measured barriers count from H₂ dissolved in the oxide, which could move that first error by 0.1 eV (6%) either way. Those are all in Si, SiGe, SiC or SiO₂, and no other material's, passivant's or step's energy was checked. This stack's HSE06 barrier for holes from Ge into amorphous GeO₂, as a mean over its interfaces, is 0.64 eV (16%) under the median of 3 laboratories' measurements, which span 0.9 eV. In 162 cases drawn at random, a wider search from another seed found a top over 0.1 eV lower in r²SCAN for 11, by up to 1.05 eV (65% of its barrier). In 124 cases, VASP's r²SCAN barrier on the same structures differed by 0.01 eV on average (0.9%).", "notes": ["The hybrids' values are single points on r²SCAN's path.", "In HSE06, HISS and r²SCAN throughout the step a carrier stays in the stack's own bands, or on atoms further from the site, so the reacting atoms have another charge than the cell's, and the energies have no correction."], "conventions": "The reaction energy is the end's less the start's. Each is this route's own local minimum, with the reactants or the products side by side, and their lowest form can lie well under it. Atoms keep their numbers in the clean stack, but for added ones and the site's own H, which follow those, and z runs across the layers. Each near atom is given in one periodic image, so a bond may cross the cell's edge. An IAO charge is an atom's charge in our DFT code's intrinsic atomic orbitals. This thin cell's gap is wider than the bulk's, so it can hold a carrier on atoms that it would leave in a thick layer.", "bonds_in_r²SCAN": {"broken": ["Ge88–Ge91"], "formed": ["Ge88–H194"]}, "barrier_eV": {"HSE06": 1.42, "HISS": 1.64, "r²SCAN": 1.32}, "reverse_barrier_eV": {"HSE06": 0.61, "HISS": 0.7, "r²SCAN": 0.58}, "reaction_energy_eV": {"HSE06": 0.81, "HISS": 0.94, "r²SCAN": 0.74}, "agreement_of_the_functionals": {"spread_of_the_barrier": "0.32 eV, or 23% of HSE06's barrier", "all_give_the_reaction_energy_one_sign": true}, "paths": {"r²SCAN": {"distance_along_it_angstrom": [0.0, 0.56, 1.18, 1.77, 2.27, 2.73, 3.22], "uncorrected_energy_eV": [0.0, 0.11, 0.7, 1.32, 1.03, 0.78, 0.74], "lengths_angstrom": {"Ge88–Ge91": [2.46, 2.43, 2.53, 2.9, 3.1, 3.28, 3.36], "Ge88–H194": [3.47, 3.21, 2.68, 2.23, 1.81, 1.62, 1.6]}}}, "hydrogen's_vibrations_in_r²SCAN": {"moving_atoms_with_all_others_held": ["H194"], "harmonic_modes_per_cm": {"start": [592, 674, 2196], "top": ["540i", 668, 1955], "end": [497, 783, 1648]}, "zero_point_energy_to_add_eV": {"barrier": {"H": -0.052, "D": -0.037}, "reverse_barrier": {"H": -0.019, "D": -0.013}, "reaction_energy": {"H": -0.033, "D": -0.023}}}, "rates": {"about": "Estimates as (kT/h) exp(−barrier/kT), with any zero-point term above, and with no entropy or tunnelling. They are for atoms that already lie as at that end, so the supply of a reactant isn't in them. A barrier under 0.15 eV has none, nor has a path with no top between its ends, or an end that is held or that lies over a dip. The isotope ratio is from the harmonic partition functions of the modes above. An error of 0.1 eV is a factor of 18 at 125 °C, and of 6 at 400 °C.", "forward at 125 °C": {"log10_per_second": {"HSE06": -4.4, "HISS": -7.2, "r²SCAN": -3.1}, "spread_in_decades": 4.1, "rate_over_that_with_D_for_every_moving_H": 1.8}, "forward at 400 °C": {"log10_per_second": {"HSE06": 2.9, "HISS": 1.3, "r²SCAN": 3.7}, "spread_in_decades": 2.4, "rate_over_that_with_D_for_every_moving_H": 1.6}, "reverse at 125 °C": {"log10_per_second": {"HSE06": 5.4, "HISS": 4.3, "r²SCAN": 5.8}, "spread_in_decades": 1.5, "rate_over_that_with_D_for_every_moving_H": 1.3}, "reverse at 400 °C": {"log10_per_second": {"HSE06": 8.7, "HISS": 8.0, "r²SCAN": 8.9}, "spread_in_decades": 0.9, "rate_over_that_with_D_for_every_moving_H": 1.4}}, "electrons_in_HSE06": {"gap of Ge, eV": 0.67, "start": {"iao_charges": {"H194": -0.04, "Ge91": 0.6, "Ge88": -0.08}, "hirshfeld_spins": {"Ge128": 0.04, "Ge3": 0.04, "Ge4": 0.04, "Ge10": 0.03}}, "top": {"iao_charges": {"H194": 0.01, "Ge91": 0.55, "Ge88": -0.03}, "hirshfeld_spins": {"Ge128": 0.05, "Ge3": 0.04, "Ge4": 0.04, "Ge10": 0.03}}, "end": {"iao_charges": {"H194": -0.09, "Ge91": 0.61, "Ge88": 0.12}, "hirshfeld_spins": {"Ge128": 0.05, "Ge3": 0.04, "Ge4": 0.04, "Ge10": 0.03}}}, "ends_in_r²SCAN": {"start": [{"atom": "H194", "bonds_angstrom": {"Ge91": 1.512}}, {"atom": "Ge91", "bonds_angstrom": {"H194": 1.512, "O165": 1.772, "Ge81": 2.432, "Ge88": 2.456}, "bond_angles_degrees": [102.2, 105.1, 107.2, 109.6, 111.6, 119.9]}, {"atom": "Ge88", "bonds_angstrom": {"Ge96": 2.443, "Ge91": 2.456, "Ge80": 2.465, "Ge75": 2.465}, "bond_angles_degrees": [90.3, 102.6, 109.1, 115.4, 116.3, 122.9]}], "end": [{"atom": "H194", "bonds_angstrom": {"Ge88": 1.602, "Ge91": 1.89}, "bond_angles_degrees": [148.2]}, {"atom": "Ge91", "bonds_angstrom": {"O165": 1.779, "H194": 1.89, "Ge81": 2.614}, "bond_angles_degrees": [86.0, 89.2, 96.2]}, {"atom": "Ge88", "bonds_angstrom": {"H194": 1.602, "Ge96": 2.422, "Ge75": 2.443, "Ge80": 2.465}, "bond_angles_degrees": [93.9, 102.4, 106.5, 113.1, 117.0, 120.8]}]}, "near_atoms_in_r²SCAN_angstrom": {"start": {"H194": [0.8, -0.79, 0.65], "Ge91": [0.22, -1.16, -0.7], "O156": [-0.47, 1.09, 1.73], "Ge88": [-0.96, 0.55, -2.02], "O165": [-1.02, -2.34, -0.26], "O145": [2.31, 1.02, 0.99], "Ge126": [1.17, 1.59, 2.2], "Ge96": [-1.97, 2.54, -1.02], "Ge81": [1.85, -2.3, -2.1], "O150": [-2.75, 2.43, 0.59], "Ge92": [3.16, 1.98, -0.32], "O187": [-1.54, -2.42, 2.58], "Ge75": [0.44, 1.97, -3.46], "O148": [1.31, -2.67, 2.86], "Ge83": [1.77, 3.37, -1.86], "Ge80": [-2.46, -0.81, -3.43], "O147": [1.44, 1.18, 3.88], "Ge94": [-2.19, -3.53, -0.82], "Ge117": [-0.21, -2.53, 3.7], "O158": [2.74, -3.95, 0.79], "Ge90": [3.56, -3.37, -0.67], "Ge115": [2.81, -3.46, 2.47], "Ge73": [0.43, -3.73, -3.51], "Ge72": [-1.01, 3.39, -4.91]}, "top, those over 0.1 Å from the start": {"H194": [0.0, 0.0, 0.0], "Ge91": [0.37, -1.48, -0.26], "Ge88": [-0.82, 0.5, -2.01], "O165": [-1.23, -2.23, -0.37]}, "end, those over 0.1 Å from the start": {"H194": [-0.14, 0.08, -0.95], "Ge91": [0.31, -1.44, 0.09], "Ge88": [-1.05, 0.71, -2.11], "O165": [-1.19, -2.22, -0.45], "O145": [2.22, 0.91, 0.89], "Ge126": [1.12, 1.5, 2.13], "Ge96": [-2.02, 2.64, -1.02], "Ge81": [1.76, -2.18, -1.96], "O187": [-1.41, -2.54, 2.49], "O148": [1.39, -2.67, 2.94], "O147": [1.4, 1.1, 3.81]}}, "other_routes_in_r²SCAN": ["Its top lies 0.00 eV over the given one's."], "run_times": ["r²SCAN relaxation in our DFT code (193 atoms): 119 s on 16 vCPUs (AMD EPYC).", "r²SCAN single point with a search for lower states in our DFT code, 4 runs (193 atoms): 159 to 1,567 s each on 16 vCPUs (AMD EPYC, Intel Xeon).", "sketches of the reaction's routes from a model of springs: 5 s on 2 vCPUs (Intel Xeon).", "searches for saddles and their ends with a learned potential, and not DFT (193 atoms): 13 s on one shared H100.", "r²SCAN single point in our DFT code, 2 runs (193 atoms): 223 to 233 s each on 16 vCPUs (Intel Xeon).", "r²SCAN relaxation of a reaction's end in our DFT code, 4 runs (193 atoms): 302 to 611 s each on 16 vCPUs (AMD EPYC, AMD EPYC 9755, Intel Xeon).", "r²SCAN elastic band in our DFT code, 2 runs (193 atoms): 966 to 1,834 s each on 32 vCPUs (AMD EPYC, Intel Xeon).", "HSE06 single point with a search for lower states in our DFT code, 4 runs (193 atoms): 978 to 1,656 s each on 32 vCPUs (AMD EPYC).", "HISS single point with a search for lower states in our DFT code, 4 runs (193 atoms): 802 to 2,036 s each on 32 vCPUs (AMD EPYC, AMD EPYC 9755).", "r²SCAN displacements of hydrogen in our DFT code, 3 runs (193 atoms): 540 to 979 s each on 16 vCPUs (Intel Xeon)."]}